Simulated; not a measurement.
{"formula": "Mg4Se3S", "space_group": "Pm-3m", "property": "quasiparticle band gap", "method": {"name": "G₀W₀ from r²SCAN, without phonons or spin–orbit coupling, but for the values that name the coupling", "program": "dft", "known_error": "In our tests on 44 semiconductors without heavy atoms, none an oxide, G₀W₀ from r²SCAN missed the measured band gap by 0.15 eV on average, and was more often too wide."}, "notes": ["For the gap with spin–orbit coupling, each band edge is moved as the coupling moves it in r²SCAN.", "Excitons absorb light below this gap: by some tens of meV in a covalent semiconductor, by up to several tenths of an eV in an oxide, and by 1 to 4 eV where molecular ions or separate groups, such as NO₂⁻ or VO₄³⁻, hold them.", "The DFT code gives the quasiparticle levels, and our own scripts extrapolate them in plane waves and k-points and interpolate them onto a denser mesh of k-points."], "caution": "The crystal's structure or ground state is in some doubt; see the notes after the results.", "values": {"band_gap_eV": 3.73, "gap_type": "direct", "valence_top_at": "Γ", "conduction_bottom_at": "Γ", "least_direct_gap_eV": 3.73, "numerical_error_eV": 0.07, "quasiparticle_weight_at_valence_top": 0.79, "quasiparticle_weight_at_conduction_bottom": 0.82, "gap_between_the_same_states_in_r²SCAN_eV": 2.6, "gap_between_the_same_states_with_bare_exchange_eV": 8.6, "band_gap_with_spin_orbit_eV": 3.62, "least_direct_gap_with_spin_orbit_eV": 3.62}, "structure": {"cell": {"a": 5.41}, "sites": [["Mg", "1a", 0, 0, 0], ["Mg", "3c", 0, 0.5, 0.5], ["Se", "3d", 0.5, 0, 0], ["S", "1b", 0.5, 0.5, 0.5]], "relaxed_in": "r²SCAN", "starting_structure": "a calculated one from the Alexandria database"}, "ground_state": {"method": "r²SCAN", "program": "dft", "energy_above_hull_meV_per_atom": 24, "band_gap_eV": 2.6, "magnetic_order": "none"}, "notes_on_the_results": {"notes": ["On 54 k-points, with the screening and the empty bands cut off at 100 eV, G₀W₀'s gap is an unconverged 3.35 eV. Extrapolating the mesh, from 27 and 54 points, changes that by +0.02 eV. Extrapolating the basis, by runs with harder PAW files and cutoffs of up to 260 eV on a coarser mesh, and by a remainder that is fitted to higher cutoffs in small cells, changes it by +0.36 eV. The numerical error is about ±0.07 eV, mostly from the basis.", "The remaining notes are on the crystal's structure and ground state.", "Another structure of this formula, one from Alexandria in space group Pmn2_1, lies 16 meV per atom below the crystal."]}, "run_times": {"this_property": ["G₀W₀@r²SCAN quasiparticle energies with their ground state, 6 runs (8 atoms): from 7 s (4 k-points, 406 bands, 100 eV screening cutoff) to 34 s (4 k-points, 1,554 bands, 260 eV screening cutoff) on 4 vCPUs (AMD EPYC), summing to 1.8 min.", "r²SCAN single point with band energies (8 atoms, 54 k-points, bands at 6 k-points): 5 s on 4 vCPUs (AMD EPYC).", "r²SCAN+SOC single point with band energies (8 atoms, 54 k-points, with a search for the band edges over many further k-points): 6 s on 16 vCPUs (AMD EPYC).", "Together these used 9.1 vCPU-minutes."]}}